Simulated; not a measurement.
{"formula": "Cs2AgI3", "space_group": "Pnma", "property": "Bader charges", "method": {"name": "r²SCAN+rVV10, with Bader's analysis of the density", "program": "our DFT code", "known_error": "In our tests on over 100 crystals, our DFT code's and VASP's mean charges of an element differed by 0.01 e in the median, and by about 0.3 e at most, in perchlorates, where our DFT code's match a calculation with all the electrons."}, "notes": ["Sites are numbered by element in the order of the structure's list, and are given only where an element's atoms differ by 0.05 e or more.", "A Bader charge is not an oxidation state: in a salt it's usually smaller, and in an alloy it also counts how the atoms share the space.", "Our own script averages the atoms' charges, and gives any maximum of the density on a bond between two like atoms of a non-metal or metalloid to those atoms.", "The values leave out spin–orbit coupling.", "The remaining notes are on the crystal's structure and ground state.", "r²SCAN+rVV10 puts Cu's and Ag's filled d levels too high, so such a compound's gap is typically 1 to 2 eV too narrow, and can close.", "With spin–orbit coupling a gap in r²SCAN+rVV10 is usually too narrow, so it needn't be nearer the real one than the gap without."], "caution": "The crystal's structure or ground state is in some doubt; see the notes after the results.", "structure": {"cell": {"a": 14.504, "b": 4.909, "c": 15.224}, "sites": [["Cs", "4c", 0.0151, 0.25, 0.1773], ["Cs", "4c", 0.1783, 0.25, 0.5185], ["Ag", "4c", 0.2565, 0.25, 0.8082], ["I", "4c", 0.1314, 0.25, 0.9517], ["I", "4c", 0.2771, 0.25, 0.2132], ["I", "4c", 0.4435, 0.25, 0.8645]], "relaxed_in": "r²SCAN+rVV10", "starting_structure": "a measured one from the Crystallography Open Database"}, "values": {"mean_charges_e": {"Cs": 0.81, "Ag": 0.3, "I": -0.64}, "charges_of_unlike_sites_e": {"I1": -0.67, "I2": -0.59, "I3": -0.67}, "mean_basin_volumes_Å3": {"Cs": 39.7, "Ag": 25.2, "I": 53.4}}, "ground_state": {"method": "r²SCAN+rVV10", "program": "our DFT code", "energy_above_hull_meV_per_atom": 0, "magnetic_order": "none"}, "notes_on_the_results": {"notes": ["The basins leave out 2% of the cell, where the density is under 0.001 electrons per bohr³.", "The remaining notes are on the crystal's structure and ground state.", "The ground state's band edges weren't searched for again with spin–orbit coupling, so its gap with that may be too wide."]}, "run_times": {"this_property": ["Our DFT code, r²SCAN+rVV10 single point with Bader charges (24 atoms, 40 k-points): 45 s on 16 vCPUs (AMD EPYC)."]}}